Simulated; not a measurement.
{"formula": "Zr6Co2Ir", "space_group": "Immm", "property": "electric field gradients and quadrupole couplings", "method": {"name": "r²SCAN", "program": "dft", "known_error": "These runs use's own PAW data, which differ from the ground state's."}, "notes": ["The gradients are for atoms at rest. Vzz is the tensor's principal value of largest size. A coupling is the size of eQVzz/h, for the isotope's tabulated quadrupole moment Q (Stone, IAEA, INDC(NDS)-0833, 2021). A site's number counts its element's sites in the structure's order.", "Spin–orbit coupling is left out, which can move the gradients at and beside Ir. In our tests it moved some heavy elements' by next to nothing, and Bi's in Bi₂Se₃ by over half.", "The remaining notes are on the crystal's structure and ground state.", "r²SCAN puts the magnetic metals Cr, Fe and Co too low in energy beside many of their compounds, so one that has been made can seem unstable, most of all where that element is among its competing phases."], "values": {"sites": {"Zr1": {"Vzz_1e21_V_per_m2": 8.88, "asymmetry": 0.17, "isotope": "91Zr", "quadrupole_coupling_size_MHz": 37.8, "highest_NQR_line_MHz": 11.3}, "Zr2": {"Vzz_1e21_V_per_m2": -5.0, "asymmetry": 0.11, "isotope": "91Zr", "quadrupole_coupling_size_MHz": 21.3, "highest_NQR_line_MHz": 6.37}, "Zr3": {"Vzz_1e21_V_per_m2": -10.0, "asymmetry": 0.36, "isotope": "91Zr", "quadrupole_coupling_size_MHz": 42.7, "highest_NQR_line_MHz": 12.5}, "Co1": {"Vzz_1e21_V_per_m2": -5.31, "asymmetry": 0.31, "isotope": "59Co", "quadrupole_coupling_size_MHz": 53.9, "highest_NQR_line_MHz": 11.4}, "Co2": {"Vzz_1e21_V_per_m2": -4.56, "asymmetry": 0.0, "isotope": "59Co", "quadrupole_coupling_size_MHz": 46.3, "highest_NQR_line_MHz": 9.92}, "Ir1": {"Vzz_1e21_V_per_m2": -1.64, "asymmetry": 0.54, "Vzz_axis": "along b", "isotope": "191Ir", "quadrupole_coupling_size_MHz": 32.3, "highest_NQR_line_MHz": 16.9}, "Ir2": {"Vzz_1e21_V_per_m2": 16.3, "asymmetry": 0.01, "Vzz_axis": "along c", "isotope": "191Ir", "quadrupole_coupling_size_MHz": 322, "highest_NQR_line_MHz": 161}}}, "structure": {"cell": {"a": 8.64, "b": 8.681, "c": 9.106}, "sites": [["Zr", "8l", 0, 0.308, 0.2376], ["Zr", "8m", 0.1986, 0, 0.1703], ["Zr", "8n", 0.2914, 0.319, 0], ["Co", "4g", 0, 0.1544, 0], ["Co", "4i", 0, 0, 0.3652], ["Ir", "2b", 0, 0.5, 0.5], ["Ir", "2d", 0.5, 0, 0.5]], "relaxed_in": "r²SCAN", "starting_structure": "a calculated one from the Alexandria database"}, "ground_state": {"method": "r²SCAN", "program": "dft", "energy_above_hull_meV_per_atom": 51, "magnetic_order": "none"}, "notes_on_the_results": {"notes": ["By Löwdin's projections in the DFT code, Ir1's d orbitals hold 7.94 electrons, and dxy + dx²−y² − (dxz + dyz)/2 − dz² is +0.01, with z along the axis of Vzz; Ir2's d orbitals hold 7.98 electrons, and dxy + dx²−y² − (dxz + dyz)/2 − dz² is +0.02, with z along the axis of Vzz. These counts move charge from anions to cations, so they compare only between sites with like neighbours, and to about 0.03 electron. A positive imbalance makes Vzz more positive, but uneven p orbitals, which aren't counted, often outweigh it.", "The gradient at Ir1 and Ir2 is less sure than the known error says.", "At Zr1, Zr2, Zr3, Co1 and Co2, a coarser mesh of k-points may change the gradient by up to a quarter, or by 0.04 × 10²¹ V/m² where it is small."]}, "run_times": {"this_property": ["r²SCAN single point with electric field gradients (18 atoms, 576 k-points): 2.4 min on 4 vCPUs (Intel Xeon).", "r²SCAN single point with electric field gradients on a coarser k-mesh as a check (18 atoms, 256 k-points): 2.5 min on 4 vCPUs (Intel Xeon).", "r²SCAN single point (18 atoms, 256 k-points): 29 s on 16 vCPUs (AMD EPYC).", "Together these used 27 vCPU-minutes."]}}